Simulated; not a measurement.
{"formula": "BaHfOS2", "space_group": "P4/mmm", "property": "Seebeck coefficient against doping and temperature", "of": {"carriers": "electrons"}, "method": {"name": "Boltzmann equation at a constant relaxation time, on r²SCAN's bands with spin–orbit coupling", "program": "The DFT code and BoltzTraP2 26.3.1", "known_error": "In our only tests with gaps over 1 eV in r²SCAN, on three oxides and TiCoSb, whose gaps reach 2.2 eV, it fell short of all 14 measured coefficients, typically by a third."}, "notes": ["BoltzTraP2 interpolated the bands from 219 k-points that symmetry leaves distinct, and misses further points near the edges by about 1 meV.", "Each mass is that of one parabolic band with as many electrons and the same conductivity or Seebeck coefficient.", "The values without an axis are for grains of all orientations side by side.", "While one sign of carrier conducts, the coefficient depends on how the relaxation time changes with energy, and not on its length. The second set of values has scattering in proportion to the density of states, which in doped crystals missed measurements by more, nearly always falling short, and sometimes had the wrong sign.", "The highest power factor is sought among the dopings of 10¹⁷ to 10²¹ per cm³ that give the coefficient the carriers' own sign, and leave the Fermi level within 0.5 eV of the gap.", "Doping only moves the Fermi level in the static crystal's bands, which is crude at 10²¹ per cm³. Phonon drag and polarons are left out, and whether the crystal can be so doped or so heated isn't calculated.", "The remaining notes are on the crystal's structure and ground state.", "The gap in r²SCAN is typically 20 to 30% too narrow, by our tests."], "caution": "Some of these results are doubtful; see the notes after them.", "values": {"net_doping_per_cm3": [1e+18, 1e+19, 1e+20, 1e+21], "seebeck_coefficient_microvolt_per_K": {"300 K": [-392, -203, -65, null], "600 K": [-486, -291, -121, null], "900 K": [-543, -346, -166, null]}, "seebeck_coefficient_with_scattering_by_density_of_states_microvolt_per_K": {"300 K": [-340, -157, -37, null], "600 K": [-431, -238, -77, null], "900 K": [-484, -288, -112, null]}, "seebeck_coefficient_by_axis_microvolt_per_K": {"a": {"300 K": [-392, -203, -65, null], "600 K": [-486, -291, -122, null], "900 K": [-543, -347, -166, null]}, "c": {"300 K": [-392, -203, -64, null], "600 K": [-483, -288, -116, null], "900 K": [-535, -338, -154, null]}}, "conductivity_over_relaxation_time_1e18_per_ohm_m_s": {"300 K": [0.091, 0.9, 8.2, null], "600 K": [0.086, 0.85, 8.0, null], "900 K": [0.081, 0.81, 7.7, null]}, "conductivity_over_relaxation_time_by_axis_1e18_per_ohm_m_s": {"a": {"300 K": [0.13, 1.3, 12, null], "600 K": [0.12, 1.2, 11, null], "900 K": [0.12, 1.2, 11, null]}, "c": {"300 K": [0.012, 0.12, 1.1, null], "600 K": [0.011, 0.11, 1.0, null], "900 K": [0.011, 0.11, 0.97, null]}}, "undoped_seebeck_coefficient_microvolt_per_K": {"900 K": -506}, "undoped_seebeck_coefficient_with_scattering_by_density_of_states_microvolt_per_K": {"900 K": -852}, "undoped_seebeck_coefficient_by_axis_microvolt_per_K": {"a": {"900 K": -585}, "c": {"900 K": 342}}, "undoped_conductivity_over_relaxation_time_1e18_per_ohm_m_s": {"900 K": 0.001}, "undoped_conductivity_over_relaxation_time_by_axis_1e18_per_ohm_m_s": {"a": {"900 K": 0.0014}, "c": {"900 K": 0.00027}}, "undoped_carriers_of_each_sign_per_cm3": {"900 K": 1e+16}, "fermi_level_above_the_conduction_band_bottom_eV": {"300 K": [-0.05, 0.02, 0.16, null], "600 K": [-0.16, -0.04, 0.14, null], "900 K": [-0.29, -0.11, 0.11, null]}, "conductivity_mass_in_electron_masses": {"300 K": [0.31, 0.31, 0.34, null], "600 K": [0.33, 0.33, 0.35, null], "900 K": [0.35, 0.35, 0.37, null]}, "seebeck_mass_in_electron_masses": {"300 K": [0.45, 0.46, 0.48, null], "600 K": [0.47, 0.47, 0.49, null], "900 K": [0.49, 0.49, 0.51, null]}, "highest_power_factor_over_relaxation_time_1e10_W_per_m_K2_s": {"300 K": 4.2, "600 K": 12, "900 K": 22}, "doping_at_that_power_factor_per_cm3": {"300 K": 3e+19, "600 K": 9e+19, "900 K": 2e+20}, "seebeck_coefficient_at_that_power_factor_microvolt_per_K": {"300 K": -130, "600 K": -130, "900 K": -123}, "gap_of_these_bands_eV": 1.51}, "structure": {"cell": {"a": 5.128, "c": 4.062}, "sites": [["Ba", "1a", 0, 0, 0], ["Hf", "1d", 0.5, 0.5, 0.5], ["O", "1c", 0.5, 0.5, 0], ["S", "2e", 0, 0.5, 0.5]], "relaxed_in": "r²SCAN", "starting_structure": "a calculated one from the Alexandria database"}, "ground_state": {"method": "r²SCAN", "program": "dft", "energy_above_hull_meV_per_atom": 89, "magnetic_order": "none"}, "notes_on_the_results": {"notes": ["The bands have a gap of 1.51 eV, against a gap of 1.53 eV without spin–orbit coupling.", "Within 0.3 eV of their bottom, the conduction bands have minima at Γ (one valley).", "The undoped values hang on the gap, and the coefficient above all on the assumption that electrons and holes have the same relaxation time. At 900 K they hold only for a perfect crystal, since a real one's defects can outnumber so few carriers. At 900 K the coefficient can be tens of μV/K off, since the sums count no state over 18 kT from the Fermi level. At 300 and 600 K the gap is too wide for the sums to give them.", "A null Seebeck coefficient at one doping is where the Fermi level would lie over 0.5 eV beyond the gap, which wasn't calculated."]}, "run_times": {"this_property": ["r²SCAN+SOC single point with band energies (5 atoms, 96 k-points, bands at 48 k-points): 11 s on 4 vCPUs (AMD EPYC).", "r²SCAN+SOC single point with band energies, 2 runs (5 atoms, 96 k-points): 5 s (bands at 64 k-points) and 7 s (bands at 143 k-points) on 16 vCPUs (AMD EPYC).", "BoltzTraP2, band interpolation and Boltzmann transport (5 atoms, 7 bands, 219 irreducible k-points): 4 s on 4 vCPUs (AMD EPYC).", "BoltzTraP2, band interpolation and search for valleys (5 atoms, 7 bands, 219 irreducible k-points): 2 s on 4 vCPUs (AMD EPYC).", "Together these used 4.3 vCPU-minutes."]}}